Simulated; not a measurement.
{"formula": "Sr2NiRh4Sn3", "space_group": "P-4m2", "property": "altermagnetism and spin splitting", "method": {"name": "r²SCAN", "program": "dft", "known_error": "Its classing of a given order agreed with a second analysis for all 137 antiferromagnets in our tests, so it is as sure as the calculated order and structure."}, "notes": ["The values leave out spin–orbit coupling.", "The remaining notes are on the crystal's structure and ground state.", "A non-collinear magnetic order, of which none was calculated, may be lower.", "r²SCAN can give a metal moments that are too large, or that the real one lacks, and can choose the wrong order."], "structure": {"cell": {"a": 4.416, "c": 10.767}, "sites": [["Sr", "2g", 0, 0.5, 0.2441], ["Ni", "1a", 0, 0, 0], ["Rh", "1c", 0.5, 0.5, 0.5], ["Rh", "1d", 0, 0, 0.5], ["Rh", "2g", 0, 0.5, 0.876], ["Sn", "1b", 0.5, 0.5, 0], ["Sn", "2g", 0, 0.5, 0.6301]], "relaxed_in": "r²SCAN", "starting_structure": "a calculated one from the Alexandria database"}, "values": {"is_altermagnet": false, "largest_spin_moment_within_a_sphere_μB": 0.73}, "ground_state": {"method": "r²SCAN", "program": "dft", "energy_above_hull_meV_per_atom": 58, "magnetic_order": "antiferromagnetic"}, "notes_on_the_results": {"notes": ["In the calculated order, spins are parallel out to 9.87 Å, and opposed in all of the Ni–Ni pairs at 10.77 Å and in all at 11.64 Å. The real crystal's pattern can be another.", "It isn't an altermagnet, since a translation takes one spin's atoms to the other's, which makes the two spins' bands the same at every k-point. None of the orders that were searched is one."]}}